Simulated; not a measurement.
{"material": "FeZn₁₃ on GaN(10-10)", "family": "contacts to nitride semiconductors", "design": {"semiconductor": "GaN", "face": "(10-10)", "contact": "FeZn13"}, "name": "FeZn₁₃ on GaN(10-10)", "semiconductor": "GaN", "semiconductor_face": "(10-10)", "contact": "FeZn13", "contact_structure": "relaxed from COD 2010723", "contact_space_group": "C2/m", "spin": "parallel moments", "terminating_element": null, "segregated_element": null, "method": "Periodic cells of alternating semiconductor and contact, each with two interfaces and its own orientation of the contact, which takes the strain. The learned potential PET-MAD chose each cell's endings and arrangement. Our DFT code then relaxed all but the semiconductor's middle in r²SCAN (PAW, 480 eV). A barrier joins r²SCAN's Fermi level to the bulk's HSE06 band edges through the electrostatic potential in that middle, with spin–orbit coupling in the valence edge. It and the interface energy are means of the cell's two interfaces. The interface energy is against the bulk semiconductor and the strained contact, whose strain energy is the learned potential's, at the chemical potentials given, which are in the middle of any range that is left free, and against the pure element for any added atoms. That with no reservoir has each cell at the potentials that favour it least, of those that the two crystals allow. A relaxation has settled once its forces are under 0.12 eV/Å and the next step promises under 0.03 eV, or once they are under 0.35 eV/Å and two steps have gained under 0.03 eV.", "check_against_measurements": {"summary": "This method failed its comparison with measurements on such contacts. Against published electron barriers of 13 contacts on GaN and AlN, it was 1.16 eV off (root mean square), though studies of n-type and p-type layers differ by more than that among themselves. Within one study, the difference between two contacts was 1.00 eV off, which is worse than the 0.42 eV of predicting none. AlGaN₂, BN, most compounds and interface energies are unchecked. That comparison came before the search was made to favour stoichiometric faces, and a rerun of most of its cases was still worse than predicting none. The calculated gaps of GaN and AlN are 3.15 and 5.61 eV, against a measured 3.43 (Liu et al., MRS Proceedings) and 6.02 (Physical Review B 82, 075208, 2010). So these values are this method's, and aren't known to be a real contact's.", "properties": {}}, "notes": ["with one cell, the barrier is that of the arrangement found, and another search could give a different one", "every interface is clean and at 0 K; the search lets the outer 3 to 4 Å of each crystal mix, which for a reactive metal can take up most or all of the contact, as that may be only 11 Å thick", "the search is short and can miss the lowest arrangement, and the barriers have no image lowering or band bending", "the k-mesh is shifted to leave out the zone's centre, so states at a band's very edge aren't sampled; a negative barrier means that the Fermi level lies in the band, and its size is rough", "VASP supplied the band edges' small steps from the k-mesh to the true extrema, and the spin–orbit shift", "in choosing the cells, any more or less N than a stoichiometric face has was priced at whichever end of the semiconductor's range of chemical potentials favours it least", "the learned potential has no spin; in r²SCAN the moments were set parallel and no other order was tried, though the real crystal may be antiferromagnetic or nonmagnetic"], "electron_barrier_eV": 1.21, "hole_barrier_eV": 1.94, "hse06_band_gap_eV": 3.15, "interface_energy_J_per_m2": 1.3, "interface_energy_with_no_reservoir_J_per_m2": 1.3, "values_are": "means over the cells", "cells_without_a_result": 0, "barrier_standard_error_eV": 0.27, "barrier_standard_error_is": "from the 0.27 eV by which such a contact's cells usually scatter", "chemical_potentials_against_the_elements_eV": {"Ga": -0.65, "N": -0.65, "Fe": -0.08, "Zn": -0.01}, "cells": [{"contact_face": "(310)", "contact_strains_percent": [6.9, -1.4], "area_angstrom2": 66.2, "formula": "Fe4Ga64N64Zn59", "electron_barrier_eV": 1.21, "hole_barrier_eV": 1.94, "interface_energy_J_per_m2": 1.3, "rough_electron_barriers_at_the_semiconductors_upper_and_lower_faces_from_the_field_in_its_middle_eV": [1.15, 1.27], "k_mesh": [6, 2, 1], "largest_force_eV_per_angstrom": 0.07, "relaxation_settled": true, "thickest_mixed_layer_angstrom": 0.0, "contact_atoms": 63, "contact_atoms_over_3.6_angstrom_from_the_semiconductors": 45, "structure_from_the_learned_potential": {"lattice_angstrom": [[0.0, 5.194, 0.0], [-12.754, 0.0, 0.0], [5.646, -0.119, 36.452]], "species": ["Zn", "Zn", "Zn", "Zn", "Zn", "Zn", "Fe", "Zn", "Zn", "Zn", "Zn", "Zn", "Zn", "Zn", "Zn", "Zn", "Zn", "Ga", "N", "N", "Ga", "N", "Ga", "Ga", "N", "N", "Ga", "Ga", "Ga", "N", "N", "N", "Ga", "N", "Ga", "N", "Ga", "Ga", "N", "Ga", "N", "N", "N", "N", "N", "Ga", "Ga", "Ga", "Ga", "Ga", "N", "Ga", "N", "Ga", "N", "Ga", "N", "Ga", "N", "Ga", "N", "Ga", "N", "Ga", "N", "Ga", "N", "Ga", "N", "Ga", "N", "Ga", "N", "Ga", "N", "Ga", "N", "Ga", "N", "Ga", "N", "Ga", "N", "Ga", "N", "Ga", "N", "Ga", "N", "Ga", "N", "Ga", "N", "Ga", "N", "Ga", "N", "Ga", "N", "Ga", "N", "Ga", "N", "Ga", "N", "Ga", "N", "Ga", "N", "Ga", "N", "Ga", "N", "Ga", "Ga", "Ga", "Ga", "N", "N", "N", "N", "N", "N", "N", "Ga", "Ga", "Ga", "Ga", "N", "Ga", "Ga", "Ga", "N", "N", "N", "N", "Ga", "N", "N", "Ga", "N", "Ga", "Ga", "N", "Ga", "Zn", "Zn", "Zn", "Zn", "Zn", "Zn", "Zn", "Zn", "Zn", "Zn", "Fe", "Zn", "Zn", "Zn", "Zn", "Zn", "Zn", "Zn", "Zn", "Zn", "Zn", "Zn", "Zn", "Zn", "Fe", "Zn", "Zn", "Zn", "Zn", "Zn", "Zn", "Zn", "Zn", "Zn", "Zn", "Zn", "Zn", "Zn", "Fe", "Zn", "Zn", "Zn", "Zn", "Zn", "Zn", "Zn"], "cartesian_positions_angstrom": [[-10.147, 0.803, -14.866], [-7.364, 1.683, -14.561], [-6.004, 3.926, -14.393], [-3.303, 4.138, -14.166], [-2.126, 1.661, -14.188], [-12.24, 4.626, -13.927], [-12.298, 2.162, -13.862], [-9.876, 3.177, -13.669], [-8.285, 5.08, -12.91], [-5.839, 0.585, -12.621], [-10.684, 0.704, -12.408], [-0.726, 0.793, -12.243], [-3.336, 0.552, -12.25], [-1.477, 3.271, -12.152], [-4.704, 2.966, -12.139], [-7.976, 2.473, -12.034], [-11.548, 2.988, -11.78], [-7.972, 5.14, -10.173], [-7.968, 3.191, -10.174], [-4.778, 3.256, -10.157], [-4.791, 5.188, -10.117], [-1.595, 3.244, -10.103], [-11.141, 5.22, -10.044], [-1.601, 5.178, -10.04], [-11.178, 3.287, -9.942], [-6.393, 0.631, -9.242], [-6.366, 2.589, -9.256], [-3.195, 2.605, -9.239], [-9.542, 2.588, -9.199], [-9.514, 0.638, -9.182], [-3.21, 0.651, -9.184], [-0.003, 0.66, -9.149], [-0.04, 2.608, -9.136], [-6.376, 3.226, -7.402], [-6.381, 5.184, -7.37], [-3.194, 3.234, -7.378], [-9.546, 5.184, -7.336], [-3.199, 5.188, -7.335], [-9.551, 3.231, -7.357], [-0.001, 5.191, -7.307], [-0.015, 3.241, -7.31], [-4.797, 0.64, -6.447], [-11.146, 0.64, -6.434], [-7.956, 0.638, -6.438], [-1.608, 0.642, -6.427], [-4.788, 2.599, -6.454], [-7.958, 2.595, -6.442], [-11.151, 2.599, -6.432], [-1.615, 2.599, -6.422], [-4.786, 0.0, -4.599], [-4.784, 3.236, -4.612], [-1.597, -0.001, -4.586], [-1.599, 3.239, -4.593], [-11.156, -0.0, -4.59], [-11.158, 3.238, -4.598], [-7.967, -0.001, -4.595], [-7.968, 3.236, -4.606], [-6.377, 2.599, -3.682], [-6.377, 0.642, -3.682], [-3.188, 2.599, -3.682], [-3.188, 0.642, -3.682], [0.0, 2.599, -3.682], [0.0, 0.642, -3.682], [-9.565, 2.599, -3.682], [-9.565, 0.642, -3.682], [-3.188, 0.002, -1.841], [-3.188, 3.239, -1.841], [0.0, 0.002, -1.841], [0.0, 3.239, -1.841], [-9.565, 0.002, -1.841], [-9.565, 3.239, -1.841], [-6.377, 0.002, -1.841], [-6.377, 3.239, -1.841], [-4.783, 2.599, -0.92], [-4.783, 0.642, -0.92], [-1.594, 2.599, -0.92], [-1.594, 0.642, -0.92], [-11.16, 2.599, -0.92], [-11.16, 0.642, -0.92], [-7.971, 2.599, -0.92], [-7.971, 0.642, -0.92], [-1.594, 0.002, 0.92], [-1.594, 3.239, 0.92], [-11.16, 0.002, 0.92], [-11.16, 3.239, 0.92], [-7.971, 0.002, 0.92], [-7.971, 3.239, 0.92], [-4.783, 0.002, 0.92], [-4.783, 3.239, 0.92], [-3.188, 2.599, 1.841], [-3.188, 0.642, 1.841], [0.0, 2.599, 1.841], [0.0, 0.642, 1.841], [-9.565, 2.599, 1.841], [-9.565, 0.642, 1.841], [-6.377, 2.599, 1.841], [-6.377, 0.642, 1.841], [0.0, 0.002, 3.682], [0.0, 3.239, 3.682], [-9.565, 0.002, 3.682], [-9.565, 3.239, 3.682], [-6.377, 0.002, 3.682], [-6.377, 3.239, 3.682], [-3.188, 0.002, 3.682], [-3.188, 3.239, 3.682], [-1.597, 2.6, 4.591], [-1.598, 0.645, 4.59], [-11.157, 2.6, 4.587], [-11.157, 0.647, 4.584], [-7.968, 2.6, 4.6], [-7.966, 0.641, 4.61], [-4.784, 2.599, 4.602], [-4.787, 0.64, 4.611], [-11.142, 5.202, 6.406], [-1.603, 5.197, 6.411], [-4.803, 5.195, 6.445], [-7.952, 5.201, 6.448], [-11.153, 3.247, 6.431], [-1.609, 3.242, 6.442], [-7.961, 3.242, 6.451], [-4.788, 3.236, 6.459], [-12.75, 0.654, 7.285], [-9.557, 0.65, 7.335], [-3.197, 0.639, 7.34], [-12.752, 2.603, 7.316], [-9.563, 2.602, 7.346], [-3.194, 2.591, 7.361], [-6.379, 2.592, 7.374], [-6.373, 0.635, 7.424], [-12.724, 5.217, 9.097], [-3.197, 5.192, 9.154], [-9.556, 5.218, 9.168], [-0.009, 3.268, 9.163], [-9.575, 3.263, 9.196], [-6.378, 3.238, 9.236], [-3.2, 3.228, 9.255], [-6.383, 5.201, 9.297], [-1.565, 0.676, 9.973], [-11.166, 0.688, 9.997], [-1.569, 2.587, 10.108], [-8.015, 0.676, 10.149], [-11.183, 2.623, 10.121], [-8.008, 2.61, 10.146], [-4.731, 0.604, 10.184], [-4.809, 2.546, 10.167], [-1.532, 4.954, 11.637], [-11.2, 5.254, 11.825], [-4.216, 4.974, 11.95], [-8.34, 5.235, 12.03], [-6.728, 3.277, 12.309], [-12.728, 2.777, 12.536], [-9.955, 3.217, 12.563], [-4.344, 2.67, 13.012], [-6.213, 0.957, 13.181], [-2.249, 1.327, 13.52], [-2.205, 3.828, 13.521], [-0.055, 5.078, 13.786], [-10.794, 1.306, 13.99], [-8.34, 1.992, 14.302], [-4.244, 5.082, 14.575], [-6.967, 4.306, 14.602], [-9.608, 4.358, 14.998], [-0.506, 2.635, 15.137], [-5.813, 1.932, 15.557], [-3.28, 2.817, 15.582], [-1.732, 4.935, 15.764], [-11.964, 0.447, 16.154], [-10.152, 2.143, 16.376], [-7.925, 0.618, 16.537], [-7.912, 3.205, 16.565], [-5.583, 4.235, 16.774], [-3.794, 0.828, 17.088], [-1.321, 1.507, 17.559], [-12.59, 3.635, 17.61], [-9.999, 4.468, 17.632], [-2.463, 3.848, 18.152], [-6.239, 1.992, 18.151], [-11.519, 1.321, 18.638], [-8.893, 2.129, 18.613], [-7.397, 4.375, 18.679], [-4.879, 5.063, 19.148], [-3.033, 1.561, 19.602], [-0.753, 0.053, 19.802], [-0.797, 2.643, 19.8], [-11.319, 3.635, 19.892], [-9.598, 0.186, 20.105], [-7.13, 0.892, 20.477], [-5.46, 2.97, 20.511], [-2.81, 3.962, 20.79], [-8.146, 3.335, 20.922], [-11.772, 1.47, 21.409]]}, "structure_relaxed_in_r2scan": {"lattice_angstrom": [[0.0, 5.194, 0.0], [-12.754, 0.0, 0.0], [5.573, -0.102, 36.512]], "species": ["Zn", "Zn", "Zn", "Zn", "Zn", "Zn", "Fe", "Zn", "Zn", "Zn", "Zn", "Zn", "Zn", "Zn", "Zn", "Zn", "Zn", "Ga", "N", "N", "Ga", "N", "Ga", "Ga", "N", "N", "Ga", "Ga", "Ga", "N", "N", "N", "Ga", "N", "Ga", "N", "Ga", "Ga", "N", "Ga", "N", "N", "N", "N", "N", "Ga", "Ga", "Ga", "Ga", "Ga", "N", "Ga", "N", "Ga", "N", "Ga", "N", "Ga", "N", "Ga", "N", "Ga", "N", "Ga", "N", "Ga", "N", "Ga", "N", "Ga", "N", "Ga", "N", "Ga", "N", "Ga", "N", "Ga", "N", "Ga", "N", "Ga", "N", "Ga", "N", "Ga", "N", "Ga", "N", "Ga", "N", "Ga", "N", "Ga", "N", "Ga", "N", "Ga", "N", "Ga", "N", "Ga", "N", "Ga", "N", "Ga", "N", "Ga", "N", "Ga", "N", "Ga", "N", "Ga", "Ga", "Ga", "Ga", "N", "N", "N", "N", "N", "N", "N", "Ga", "Ga", "Ga", "Ga", "N", "Ga", "Ga", "Ga", "N", "N", "N", "N", "Ga", "N", "N", "Ga", "N", "Ga", "Ga", "N", "Ga", "Zn", "Zn", "Zn", "Zn", "Zn", "Zn", "Zn", "Zn", "Zn", "Zn", "Fe", "Zn", "Zn", "Zn", "Zn", "Zn", "Zn", "Zn", "Zn", "Zn", "Zn", "Zn", "Zn", "Zn", "Fe", "Zn", "Zn", "Zn", "Zn", "Zn", "Zn", "Zn", "Zn", "Zn", "Zn", "Zn", "Zn", "Zn", "Fe", "Zn", "Zn", "Zn", "Zn", "Zn", "Zn", "Zn"], "cartesian_positions_angstrom": [[-10.045, 0.738, -14.854], [-7.366, 1.666, -14.572], [-5.991, 3.929, -14.356], [-3.211, 4.005, -14.15], [-2.092, 1.597, -14.235], [-12.191, 4.608, -13.972], [-12.285, 2.117, -13.901], [-9.801, 3.135, -13.658], [-8.3, 5.101, -12.852], [-5.858, 0.625, -12.622], [-10.694, 0.761, -12.392], [-0.741, 0.719, -12.262], [-3.364, 0.518, -12.323], [-1.529, 3.186, -12.116], [-4.746, 3.002, -12.149], [-7.981, 2.455, -12.0], [-11.538, 3.084, -11.813], [-7.98, 5.155, -10.189], [-7.972, 3.202, -10.155], [-4.786, 3.258, -10.162], [-4.788, 5.198, -10.131], [-1.606, 3.273, -10.09], [-11.145, 5.244, -10.035], [-1.598, 5.212, -10.047], [-11.188, 3.31, -9.946], [-6.39, 0.636, -9.24], [-6.372, 2.596, -9.251], [-3.205, 2.622, -9.235], [-9.554, 2.606, -9.199], [-9.516, 0.655, -9.175], [-3.212, 0.667, -9.18], [-0.003, 0.685, -9.134], [-0.042, 2.632, -9.138], [-6.376, 3.233, -7.392], [-6.381, 5.188, -7.377], [-3.199, 3.243, -7.37], [-9.548, 5.192, -7.339], [-3.201, 5.195, -7.34], [-9.554, 3.24, -7.348], [-0.002, 5.201, -7.306], [-0.018, 3.254, -7.301], [-4.798, 0.644, -6.444], [-11.146, 0.648, -6.429], [-7.956, 0.642, -6.436], [-1.61, 0.65, -6.424], [-4.791, 2.6, -6.452], [-7.96, 2.597, -6.445], [-11.154, 2.605, -6.433], [-1.617, 2.604, -6.424], [-4.786, 0.001, -4.601], [-4.784, 3.238, -4.607], [-1.598, 0.001, -4.589], [-1.6, 3.242, -4.588], [-11.156, 0.001, -4.591], [-11.158, 3.241, -4.593], [-7.967, -0.0, -4.597], [-7.968, 3.238, -4.602], [-6.377, 2.599, -3.682], [-6.377, 0.642, -3.682], [-3.188, 2.599, -3.682], [-3.188, 0.642, -3.682], [0.0, 2.599, -3.682], [0.0, 0.642, -3.682], [-9.565, 2.599, -3.682], [-9.565, 0.642, -3.682], [-3.188, 0.002, -1.841], [-3.188, 3.239, -1.841], [0.0, 0.002, -1.841], [0.0, 3.239, -1.841], [-9.565, 0.002, -1.841], [-9.565, 3.239, -1.841], [-6.377, 0.002, -1.841], [-6.377, 3.239, -1.841], [-4.783, 2.599, -0.92], [-4.783, 0.642, -0.92], [-1.594, 2.599, -0.92], [-1.594, 0.642, -0.92], [-11.16, 2.599, -0.92], [-11.16, 0.642, -0.92], [-7.971, 2.599, -0.92], [-7.971, 0.642, -0.92], [-1.594, 0.002, 0.92], [-1.594, 3.239, 0.92], [-11.16, 0.002, 0.92], [-11.16, 3.239, 0.92], [-7.971, 0.002, 0.92], [-7.971, 3.239, 0.92], [-4.783, 0.002, 0.92], [-4.783, 3.239, 0.92], [-3.188, 2.599, 1.841], [-3.188, 0.642, 1.841], [0.0, 2.599, 1.841], [0.0, 0.642, 1.841], [-9.565, 2.599, 1.841], [-9.565, 0.642, 1.841], [-6.377, 2.599, 1.841], [-6.377, 0.642, 1.841], [0.0, 0.002, 3.682], [0.0, 3.239, 3.682], [-9.565, 0.002, 3.682], [-9.565, 3.239, 3.682], [-6.377, 0.002, 3.682], [-6.377, 3.239, 3.682], [-3.188, 0.002, 3.682], [-3.188, 3.239, 3.682], [-1.597, 2.6, 4.592], [-1.596, 0.646, 4.585], [-11.155, 2.599, 4.585], [-11.156, 0.649, 4.576], [-7.967, 2.6, 4.602], [-7.965, 0.644, 4.605], [-4.782, 2.6, 4.603], [-4.786, 0.642, 4.606], [-11.135, 5.205, 6.403], [-1.594, 5.201, 6.414], [-4.792, 5.2, 6.447], [-7.945, 5.206, 6.45], [-11.138, 3.253, 6.417], [-1.597, 3.247, 6.436], [-7.947, 3.248, 6.446], [-4.77, 3.242, 6.452], [-12.738, 0.662, 7.276], [-9.552, 0.66, 7.324], [-3.187, 0.648, 7.332], [-12.736, 2.609, 7.311], [-9.551, 2.61, 7.342], [-3.177, 2.599, 7.371], [-6.359, 2.602, 7.373], [-6.364, 0.646, 7.411], [-12.711, 5.227, 9.096], [-3.174, 5.204, 9.158], [-9.549, 5.234, 9.166], [0.035, 3.275, 9.138], [-9.545, 3.278, 9.184], [-6.333, 3.255, 9.22], [-3.159, 3.239, 9.248], [-6.363, 5.216, 9.291], [-1.55, 0.674, 9.969], [-11.152, 0.702, 10.012], [-1.518, 2.598, 10.135], [-8.001, 0.69, 10.121], [-11.15, 2.638, 10.111], [-7.965, 2.629, 10.128], [-4.718, 0.631, 10.169], [-4.76, 2.577, 10.175], [-1.485, 4.936, 11.637], [-11.241, 5.242, 11.846], [-4.266, 5.009, 11.945], [-8.35, 5.28, 12.01], [-6.96, 3.19, 12.372], [-12.821, 2.758, 12.498], [-9.991, 3.207, 12.539], [-4.48, 2.651, 12.967], [-6.299, 0.924, 13.252], [-2.372, 1.242, 13.548], [-2.313, 3.779, 13.532], [-0.116, 5.046, 13.796], [-10.91, 1.361, 14.002], [-8.442, 1.979, 14.293], [-4.356, 5.021, 14.605], [-6.916, 4.224, 14.663], [-9.607, 4.405, 14.924], [-0.493, 2.566, 15.102], [-5.79, 1.826, 15.647], [-3.289, 2.776, 15.643], [-1.745, 4.919, 15.796], [-12.026, 0.445, 16.175], [-10.234, 2.174, 16.361], [-7.978, 0.586, 16.523], [-7.939, 3.159, 16.585], [-5.571, 4.148, 16.864], [-3.796, 0.776, 17.116], [-1.34, 1.506, 17.589], [-12.602, 3.648, 17.64], [-10.059, 4.495, 17.625], [-2.487, 3.888, 18.174], [-6.286, 1.916, 18.221], [-11.53, 1.3, 18.669], [-8.954, 2.092, 18.621], [-7.437, 4.365, 18.688], [-4.911, 5.054, 19.202], [-3.063, 1.562, 19.617], [-0.747, 0.058, 19.879], [-0.822, 2.656, 19.828], [-11.311, 3.587, 19.955], [-9.614, 0.157, 20.132], [-7.158, 0.864, 20.486], [-5.407, 2.926, 20.536], [-2.851, 3.976, 20.84], [-8.174, 3.318, 20.915], [-11.827, 1.483, 21.574]]}}], "run_times": ["structure search with the learned potential PET-MAD (191 atoms): 1,001 s on 16 vCPUs (AMD EPYC).", "r²SCAN relaxation in our DFT code (191 atoms): 1,044 s on 16 vCPUs (AMD EPYC).", "r²SCAN single point in our DFT code (191 atoms): 1,804 s on 60 vCPUs (Intel Xeon)."]}